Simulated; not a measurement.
{"formula": "NaLiNi2F6", "space_group": "R3", "property": "band gap", "method": {"name": "HSE06, without phonons or spin–orbit coupling", "program": "dft", "known_error": "In our tests on 44 magnetic insulators of 3d metals, HSE06 missed the measured gap, mostly an edge of absorption, by 0.7 eV on average, and was usually too wide."}, "notes": ["The least direct gap is taken within one spin.", "Excitations within a partly filled d shell can absorb light far below this gap.", "Coordinates of k are in the reciprocal axes of the conventional cell.", "The remaining notes are on the crystal's structure and ground state.", "r²SCAN+U can choose the wrong magnetic order, or give one to a crystal that really has none."], "structure": {"cell": {"a": 5.233, "c": 13.82}, "sites": [["Na", "3a", 0, 0, 0], ["Li", "3a", 0, 0, 0.487], ["Ni", "3a", 0, 0, 0.2837], ["Ni", "3a", 0, 0, 0.788], ["F", "9b", 0.0078, 0.3658, 0.5407], ["F", "9b", 0.0184, 0.6136, 0.0456]], "relaxed_in": "r²SCAN+U (U = 2.4 eV on Ni)", "starting_structure": "a calculated one from the Alexandria database"}, "values": {"band_gap_eV": 6.26, "gap_type": "between opposite spins", "valence_top_at": "zone-boundary point k = (0, 0.5, 1)", "conduction_bottom_at": "zone-boundary point k = (0, 0.5, 1)", "least_direct_gap_eV": 6.31, "least_direct_gap_at": "zone-boundary point k = (0, 0.5, 1)", "sizes_of_the_largest_moments_within_atomic_spheres_μB": {"Ni": 1.75}}, "ground_state": {"method": "r²SCAN+U", "program": "dft", "energy_above_hull_meV_per_atom": 28, "band_gap_eV": 5.13, "magnetic_order": "ferrimagnetic"}, "notes_on_the_results": {"notes": ["The valence top is in the spin of the positive moments, and the conduction bottom in the other.", "The remaining notes are on the crystal's structure and ground state.", "Its opposed Ni moments are equal, as in an antiferromagnet, and it counts as ferrimagnetic only because no symmetry relates their sites."]}, "run_times": {"this_property": ["HSE06 single point with band energies (10 atoms, 4×4×4 k-mesh, bands at 1 k-point, spin-polarised): 24 s on 16 vCPUs (Intel Xeon)."]}}